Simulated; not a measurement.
{"property": "hyperfine couplings of a paramagnetic defect, as ESR and ENDOR would see them", "host": "quartz-type GeO₂", "formula": "GeO2", "defect": "F on a site of O next to F on a site of O", "symbol": "F_O–F_O", "charge": -1, "spin_S": "1/2", "method": "Every coupling is calculated by DFT, and not measured, in the plane-wave PAW program VASP 6.6.1 (a patched build), with the tensors as in Szász, Hornos, Marsman and Gali (Phys. Rev. B 88, 075202). Each is under its method's name: the screened hybrid HSE06; DD-PBE0, an unscreened hybrid with a share of 1/ε∞ = 0.339 of exact exchange (with ε∞ from r²SCAN in our DFT code); the meta-GGA r²SCAN; or the GGA PBEsol. With less exact exchange a trapped carrier tends to spread further. The cell has 126 sites, on r²SCAN's lattice from our DFT code, with the Γ point alone, a cutoff of 400 eV and the PAW files F, Ge_d_GW and O. The starting structure and the spin came from an earlier search over sites, shapes and spins, in r²SCAN and HSE06 in our DFT code. HSE06 relaxed it at that spin, aiming at forces under 0.05 eV/Å. Each method was then made self-consistent at that one structure and spin, from HSE06's orbitals. The contact term includes VASP's perturbative term for the core's polarisation at F and O, which VASP finds with a GGA's potential in every method. It leaves out the frozen core's polarisation at Ge. The calculation is scalar-relativistic, with no spin–orbit coupling, and so has no g shift and no orbital term. It has no vibrations either. Nuclear spins, moments and abundances are from EasySpin's table, after Stone (IAEA INDC(NDS)-0658 and 0650).", "lab_check": "For nuclei other than transition-metal guests' own, the method passed its check against 73 measured couplings of 45 centres: HSE06's median error in a coupling's size was 7%, with 65 within 30%. DD-PBE0's was 7%, r²SCAN's 10% and PBEsol's 19%. HSE06's median error in 16 measured quadrupole couplings' sizes was 8%, and 58 of 71 centres had the point group of their source's model. Signs weren't checked, and many of the measured values were read from abstracts or from others' tables. Another 8 measured centres have no finished calculation.", "known_error": "In tests in HSE06 on a few centres, the largest coupling of the atom with the most spin changed by up to 7% in a cell twice as large (5 centres, in SiC, AlN, Si₃N₄ and HfO₂), by up to 3% with a higher cutoff and finer grids (9 centres), and by under 1% when relaxed further (10). In the first two of those tests, weaker couplings changed by up to 11% and 6%. All of those were at the Γ point. For five more centres in smaller cells of InGaZnO₄, In₂O₃ and ZnO, three of them at a mean-value point, the higher cutoff and finer grids changed none by over 4%. In narrower gaps the spin reaches further, and the errors are larger: for Se⁺ in Si, in PBEsol, 512 sites on a mesh changed the nearest Si's coupling by about 20%, and a weaker one by over a factor of two. Each PAW file was tested on a few small radicals or free ions, against all-electron X2C in PySCF in the same functional, with the coupling's operator by our own code. Each isotope below has VASP's error in a for the worst test with s-like spin, and for the worst with pure p or d spin, whose a comes from polarisation alone, where there was such a test. Those errors are percentages of the all-electron HSE06 value, and a positive one lies on the side away from zero. With p or d spin, much of r²SCAN's and PBEsol's difference from HSE06 in a is this error in the core's treatment, so b and the atoms' spins compare the functionals more fairly. The field gradients weren't tested in that way. Quadrupole couplings of B, Zn, Ga, Ge and In may be somewhat off. Searching 61 defects again, with three times the random moves, found a lower state at 7 of their 183 stable charges (4%).", "definitions": "Couplings are for H = S·A·I, with the state's whole spin S, and include the sign of the isotope's magnetic moment. The isotropic part a is the contact term. The axial part b is half of the dipolar principal value of largest size, so an axial tensor has a + 2b along its axis and a − b across it. At g = 2, 28.0 MHz splits a line by 1 mT. Vzz is the electric field gradient's principal value of largest size, and η is |Vxx − Vyy|/|Vzz|. In the methods other than HSE06, b and Vzz are from the principal values whose axes lie nearest to HSE06's. An atom's spin is the net spin, in electrons, of all the space that is nearer to it than to any other atom, so a vacancy's is shared among its neighbours. The parts by angular momentum are those within its PAW sphere, which misses much of a diffuse orbital and can take in some of a neighbour's. Places are in Å from the defect's middle. They and the axes are in the Cartesian frame of the primitive cell below. A small v is a vacancy.", "notes": ["In the search this charge was never the lowest, at any Fermi level in the gap, so it would be seen only out of equilibrium, as after light or irradiation."], "structure_in_HSE06": {"in_words": "One F lies between the sites, with 1 Ge at 1.83 Å. One F lies 0.43 Å from a 2-fold site of O, with 1 Ge at 1.73 Å. A 2-fold site of O is empty, 1.62 Å from the F and 3.33 Å from the F. Those two atoms are 4.40 Å apart.", "atoms_as_element_x_y_z_spin": ["F -1.74 -0.44 0.65 0.01", "F 1.88 1.00 -1.40 0.04", "Ge -0.28 0.18 -0.25 0.29", "Ge 0.83 -1.73 1.25 0.29", "Ge 2.66 0.10 -2.65 0.00"]}, "spin_on_all_atoms_by_element": {"HSE06": {"F": 0.05, "Ge": 0.62, "O": 0.33}, "DD-PBE0": {"F": 0.05, "Ge": 0.63, "O": 0.32}, "r²SCAN": {"F": 0.05, "Ge": 0.61, "O": 0.33}, "PBEsol": {"F": 0.05, "Ge": 0.58, "O": 0.36}}, "isotopes": {"¹⁹F": {"I": "1/2", "γ/2π_MHz/T": 40.078, "natural_abundance_percent": 100.0, "tests_on_radicals": {"with s-like spin": {"all_electron_a_in_HSE06_MHz": 999, "VASP's_error_percent": {"HSE06": -1, "r²SCAN": 7, "PBEsol": 0}}, "with pure p spin": {"all_electron_a_in_HSE06_MHz": 153, "VASP's_error_percent": {"HSE06": 32, "r²SCAN": 205, "PBEsol": 59}}, "VASP's_error_in_b_in_HSE06_percent": 1}}, "⁷³Ge": {"I": "9/2", "γ/2π_MHz/T": -1.49, "Q_barn": -0.19, "natural_abundance_percent": 7.73, "tests_on_radicals": {"with s-like spin": {"all_electron_a_in_HSE06_MHz": -209, "VASP's_error_percent": {"HSE06": -3, "r²SCAN": -4, "PBEsol": 0}}, "with pure p spin": {"all_electron_a_in_HSE06_MHz": -60.2, "VASP's_error_percent": {"HSE06": -12, "r²SCAN": -18, "PBEsol": 1}}, "VASP's_error_in_b_in_HSE06_percent": -1}}, "¹⁷O": {"I": "5/2", "γ/2π_MHz/T": -5.774, "Q_barn": -0.0256, "natural_abundance_percent": 0.038, "tests_on_radicals": {"with s-like spin": {"all_electron_a_in_HSE06_MHz": -275, "VASP's_error_percent": {"HSE06": 3, "r²SCAN": 15, "PBEsol": 6}}, "with pure p spin": {"all_electron_a_in_HSE06_MHz": -58.8, "VASP's_error_percent": {"HSE06": 5, "r²SCAN": 69, "PBEsol": 19}}, "VASP's_error_in_b_in_HSE06_percent": 2}}}, "about_the_shells": "No symmetry was imposed on the runs. The approximate point group has those of the crystal's operations that keep the nearby atoms within 0.07 Å (0.2 Å in a flexible network, if its bonds match), and the main spins and their couplings within 15%, in HSE06 or on a mesh if one was run. Spins and tensors are averaged over it, since the supercell and its k-point often have less symmetry than the defect. Where they split like nuclei by more than that, the group found is too low. A shell is the nuclei of one element that lie about as far from the defect's middle and whose principal values match within about 5% of the largest, by symmetry or by chance. Its values are their mean, and its place, neighbours and axis are those of one of them. Only the defect's own atoms, those with the most spin and the most strongly coupled are given, and none that lies nearly as close to the defect's image in the next cell. The values are for one frozen structure, whose spin can be gathered on fewer atoms than ESR finds. A real centre that hops or tunnels between like distortions shows their average, and one on another of the host's sites may differ.", "approximate_point_group": "C1", "shells": [{"nucleus": "¹⁹F", "count": 1, "role": "the defect's own", "place_Å": "1.88 1.00 -1.40", "from_the_nearest_atom_with_the_most_spin_Å": 2.58, "neighbours": "1 Ge at 1.73 Å", "spin_on_each_atom": {"HSE06": 0.042, "DD-PBE0": 0.043, "r²SCAN": 0.042, "PBEsol": 0.04}, "spin_in_its_sphere_in_HSE06": {"s": 0.003, "p": 0.012}, "isotropic_a_MHz": {"HSE06": 351, "DD-PBE0": 357, "r²SCAN": 371, "PBEsol": 355}, "core's_part_of_a_in_HSE06_MHz": -13.3, "axial_b_MHz": {"HSE06": 30.4, "DD-PBE0": 30.9, "r²SCAN": 32.8, "PBEsol": 28.2}, "principal_values_in_HSE06_MHz": [412, 321, 320], "axis_of_b_in_HSE06": "0.71 0.60 -0.35"}, {"nucleus": "¹⁹F", "count": 1, "role": "the defect's own", "place_Å": "-1.74 -0.44 0.65", "from_the_nearest_atom_with_the_most_spin_Å": 1.83, "neighbours": "1 Ge at 1.83 Å", "spin_on_each_atom": {"HSE06": 0.012, "DD-PBE0": 0.011, "r²SCAN": 0.011, "PBEsol": 0.014}, "spin_in_its_sphere_in_HSE06": {"p": 0.004}, "isotropic_a_MHz": {"HSE06": -47.7, "DD-PBE0": -54.7, "r²SCAN": -42.9, "PBEsol": -24.8}, "core's_part_of_a_in_HSE06_MHz": -7.21, "axial_b_MHz": {"HSE06": 24.1, "DD-PBE0": 24.2, "r²SCAN": 23.8, "PBEsol": 23.0}, "principal_values_in_HSE06_MHz": [-80.4, -63.3, 0.58], "axis_of_b_in_HSE06": "-0.18 -0.66 0.73"}, {"nucleus": "⁷³Ge", "count": 1, "role": "the one with the most spin in HSE06", "place_Å": "-0.28 0.18 -0.25", "neighbours": "2 O at 1.82 Å, 1 F at 1.83 Å and 1 Ge at 2.67 Å", "spin_on_each_atom": {"HSE06": 0.294, "DD-PBE0": 0.299, "r²SCAN": 0.288, "PBEsol": 0.258}, "spin_in_its_sphere_in_HSE06": {"s": 0.184, "p": 0.069, "d": 0.002}, "isotropic_a_MHz": {"HSE06": -676, "DD-PBE0": -698, "r²SCAN": -656, "PBEsol": -581}, "axial_b_MHz": {"HSE06": -9.63, "DD-PBE0": -10.2, "r²SCAN": -9.58, "PBEsol": -7.3}, "principal_values_in_HSE06_MHz": [-695, -667, -665], "axis_of_b_in_HSE06": "0.99 -0.05 -0.09", "quadrupole_coupling_eQVzz/h_MHz": {"HSE06": 58.0, "DD-PBE0": 60.6, "r²SCAN": 55.9, "PBEsol": 48.0}, "η_in_HSE06": 0.55}, {"nucleus": "⁷³Ge", "count": 1, "place_Å": "0.83 -1.73 1.25", "from_the_nearest_atom_with_the_most_spin_Å": 2.67, "neighbours": "3 O at 1.81 to 1.82 Å and 1 Ge at 2.67 Å", "spin_on_each_atom": {"HSE06": 0.288, "DD-PBE0": 0.294, "r²SCAN": 0.283, "PBEsol": 0.263}, "spin_in_its_sphere_in_HSE06": {"s": 0.173, "p": 0.069}, "isotropic_a_MHz": {"HSE06": -636, "DD-PBE0": -655, "r²SCAN": -618, "PBEsol": -566}, "axial_b_MHz": {"HSE06": -8.87, "DD-PBE0": -9.4, "r²SCAN": -8.77, "PBEsol": -7.44}, "principal_values_in_HSE06_MHz": [-653, -627, -626], "axis_of_b_in_HSE06": "0.72 -0.69 0.00", "quadrupole_coupling_eQVzz/h_MHz": {"HSE06": 46.9, "DD-PBE0": 49.7, "r²SCAN": 44.8, "PBEsol": 38.6}, "η_in_HSE06": 0.25}, {"nucleus": "¹⁷O", "count": 1, "place_Å": "-0.85 -0.14 -1.95", "from_the_nearest_atom_with_the_most_spin_Å": 1.82, "neighbours": "2 Ge at 1.72 to 1.82 Å", "spin_on_each_atom": {"HSE06": 0.055, "DD-PBE0": 0.055, "r²SCAN": 0.054, "PBEsol": 0.054}, "spin_in_its_sphere_in_HSE06": {"s": 0.012, "p": 0.032}, "isotropic_a_MHz": {"HSE06": -111, "DD-PBE0": -112, "r²SCAN": -112, "PBEsol": -111}, "core's_part_of_a_in_HSE06_MHz": 3.38, "axial_b_MHz": {"HSE06": -7.09, "DD-PBE0": -7.2, "r²SCAN": -6.97, "PBEsol": -6.29}, "principal_values_in_HSE06_MHz": [-125, -104, -104], "axis_of_b_in_HSE06": "0.35 0.25 0.90", "quadrupole_coupling_eQVzz/h_MHz": {"HSE06": -7.62, "DD-PBE0": -7.62, "r²SCAN": -7.45, "PBEsol": -7.53}, "η_in_HSE06": 0.48}, {"nucleus": "¹⁷O", "count": 1, "place_Å": "-0.03 -3.25 1.72", "from_the_nearest_atom_with_the_most_spin_Å": 3.96, "neighbours": "2 Ge at 1.72 to 1.81 Å", "spin_on_each_atom": {"HSE06": 0.061, "DD-PBE0": 0.06, "r²SCAN": 0.062, "PBEsol": 0.061}, "spin_in_its_sphere_in_HSE06": {"s": 0.011, "p": 0.04}, "isotropic_a_MHz": {"HSE06": -98.2, "DD-PBE0": -99.6, "r²SCAN": -99.4, "PBEsol": -85.8}, "core's_part_of_a_in_HSE06_MHz": 5.13, "axial_b_MHz": {"HSE06": -8.56, "DD-PBE0": -8.64, "r²SCAN": -8.78, "PBEsol": -8.31}, "principal_values_in_HSE06_MHz": [-115, -89.7, -89.5], "axis_of_b_in_HSE06": "0.18 0.98 0.06", "quadrupole_coupling_eQVzz/h_MHz": {"HSE06": -7.64, "DD-PBE0": -7.66, "r²SCAN": -7.41, "PBEsol": -7.38}, "η_in_HSE06": 0.45}, {"nucleus": "¹⁷O", "count": 1, "place_Å": "-0.71 1.92 0.03", "from_the_nearest_atom_with_the_most_spin_Å": 1.82, "neighbours": "2 Ge at 1.72 to 1.82 Å", "spin_on_each_atom": {"HSE06": 0.059, "DD-PBE0": 0.058, "r²SCAN": 0.058, "PBEsol": 0.058}, "spin_in_its_sphere_in_HSE06": {"s": 0.009, "p": 0.04}, "isotropic_a_MHz": {"HSE06": -84.3, "DD-PBE0": -85.8, "r²SCAN": -84.8, "PBEsol": -82.2}, "core's_part_of_a_in_HSE06_MHz": 5.5, "axial_b_MHz": {"HSE06": -8.65, "DD-PBE0": -8.73, "r²SCAN": -8.66, "PBEsol": -7.8}, "principal_values_in_HSE06_MHz": [-102, -75.7, -75.6], "axis_of_b_in_HSE06": "-0.50 0.86 -0.13", "quadrupole_coupling_eQVzz/h_MHz": {"HSE06": -7.19, "DD-PBE0": -7.22, "r²SCAN": -6.98, "PBEsol": -7.01}, "η_in_HSE06": 0.66}, {"nucleus": "¹⁷O", "count": 1, "place_Å": "1.97 -1.54 2.66", "from_the_nearest_atom_with_the_most_spin_Å": 4.06, "neighbours": "2 Ge at 1.72 to 1.82 Å", "spin_on_each_atom": {"HSE06": 0.071, "DD-PBE0": 0.071, "r²SCAN": 0.072, "PBEsol": 0.071}, "spin_in_its_sphere_in_HSE06": {"s": 0.006, "p": 0.057}, "isotropic_a_MHz": {"HSE06": -48.8, "DD-PBE0": -50.5, "r²SCAN": -49.8, "PBEsol": -38.8}, "core's_part_of_a_in_HSE06_MHz": 9.32, "axial_b_MHz": {"HSE06": -12.0, "DD-PBE0": -12.1, "r²SCAN": -12.1, "PBEsol": -11.5}, "principal_values_in_HSE06_MHz": [-72.8, -37.1, -36.3], "axis_of_b_in_HSE06": "0.73 -0.34 0.59", "quadrupole_coupling_eQVzz/h_MHz": {"HSE06": -6.54, "DD-PBE0": -6.58, "r²SCAN": -6.28, "PBEsol": -6.23}, "η_in_HSE06": 0.81}], "agreement_between_methods": {"about": "Each is against HSE06. The overlap is 1 − Σ|s − s′|/Σ(|s| + |s′|) over all atoms, and is 1 where their spins are the same. The counts and the mean are over the shells above that have a principal value of 5 MHz or more in HSE06, and the mean is of the changes' sizes, in the principal value whose axis lies nearest to that of HSE06's largest.", "DD-PBE0": {"overlap_of_the_atoms'_spins": 0.99, "shells_with_the_same_sign_of_a": "8 of 8", "same_strongest_shell": true, "mean_change_in_the_largest_principal_value_percent": 3}, "r²SCAN": {"overlap_of_the_atoms'_spins": 0.99, "shells_with_the_same_sign_of_a": "8 of 8", "same_strongest_shell": true, "mean_change_in_the_largest_principal_value_percent": 3}, "PBEsol": {"overlap_of_the_atoms'_spins": 0.93, "shells_with_the_same_sign_of_a": "8 of 8", "same_strongest_shell": true, "mean_change_in_the_largest_principal_value_percent": 12}}, "host_crystal": {"space_group": "P3_121", "primitive_cell_Å": ["4.9873 0.0000 0.0000", "-2.4936 4.3191 0.0000", "0.0000 0.0000 5.6746"], "supercell_matrix": [[0, 1, -2], [2, -1, 0], [-3, -2, 0]], "nearest_image_Å": 12.4}, "run_times": ["a rough start in PBEsol or PBEsol+U, an HSE06 relaxation, and the couplings in HSE06 and then in the three other methods, in VASP (126 atoms): 6,485 s on 16 vCPUs (AMD EPYC)."]}